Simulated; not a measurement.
{"formula": "Sr2Cu3O5", "space_group": "Cmmm", "property": "thermal expansion", "method": {"name": "the quasi-harmonic approximation to first order (Grüneisen's relation), by finite displacements in r²SCAN", "program": "The DFT code for the forces and stresses, with our own scripts for the phonons and their sums", "known_error": "In our test of r²SCAN on 31 insulators without moments, mostly simple and all bonded in three dimensions, the mean coefficient near 300 K was typically 9% from the measured one, and nine in ten were within 20%, while the seven whose axes were compared, all uniaxial, were typically 1 × 10⁻⁶/K off along an axis and 4 at worst, which a crystal that expands more may exceed."}, "notes": ["The phonons are frozen waves at one special wavevector, in a supercell of 40 atoms, with the crystal pulled and pushed by up to 0.8%.", "The modes and the stiffness are kept as at 0 K, so above 300 K a real crystal's coefficient usually rises further than these do.", "The full quasi-harmonic approximation, which lets the crystal soften as it swells, tends to overshoot in insulators. Here the full approximation takes each frequency as a straight line in the strain. In our test on seven cubic crystals, a fifth to a third of its rise over the first-order value came from that simplification.", "In our test, a finer set of wavevectors typically moved the Grüneisen parameter of a group of modes by under 0.1, but by up to 0.4, and its mean frequency by up to 6%.", "The listed modes are at the volume of 0 K, and their Grüneisen parameters are for pressure from all sides. A single mode's is less sure than a group's, above all at a low frequency.", "Left out are defects, melting and other changes of phase, and any anharmonicity beyond the modes' shift with strain.", "The spins are held in their order of 0 K at every temperature, so the change of volume as that order is lost, as in Invar, is left out too, as is their heat capacity.", "Heat's excitation of an ion's low-lying d or f levels isn't calculated, so where such levels are unequally filled the axes can be far off.", "A mean coefficient is over the directions, and at one temperature unless a range is named. The bulk moduli are Reuss's bound. Those at 0 and 300 K are the static lattice's at those temperatures' volumes, so they have only the softening that comes from swelling. The modes are grouped by frequency, and their Grüneisen parameters are weighted by heat capacity. Those, the thermal pressures and any compliances are at the volume of 0 K with zero-point motion, and the mean coefficient is the thermal pressure over three times the modulus there.", "Wavevectors q are in the reciprocal axes of the conventional cell.", "The remaining notes are on the crystal's structure and ground state.", "r²SCAN can choose the wrong magnetic order, or give one to a crystal that really has none."], "caution": "Some of these results are doubtful; see the notes after them.", "structure": {"cell": {"a": 3.916, "b": 19.346, "c": 3.473}, "sites": [["Sr", "4i", 0, 0.1017, 0], ["Cu", "2c", 0.5, 0, 0.5], ["Cu", "4j", 0, 0.3009, 0.5], ["O", "2d", 0, 0, 0.5], ["O", "4j", 0, 0.203, 0.5], ["O", "4j", 0, 0.3998, 0.5]], "relaxed_in": "r²SCAN", "starting_structure": "a calculated one from the Materials Project"}, "values": {"mean_linear_expansion_at_300_K_1e-6_per_K": 11.6, "expansion_by_axis_at_300_K_1e-6_per_K": {"a": 9.5, "b": 4.3, "c": 21}, "thermal_pressure_by_axis_at_300_K_MPa_per_K": {"a": 4.0, "b": 3.4, "c": 3.4}, "compliances_at_0_K_per_TPa": {"S11": 4.92, "S22": 4.78, "S33": 7.88, "S12": -2.29, "S13": -0.61, "S23": -0.91}, "mean_linear_expansion_by_temperature_1e-6_per_K": {"100 K": 5.6, "200 K": 9.9, "300 K": 11.6, "400 K": 12.4, "500 K": 12.8, "700 K": 13.2, "1000 K": null, "1300 K": null}, "mean_linear_expansion_from_300_to_1000_K_1e-6_per_K": null, "fully_quasi_harmonic_expansion_at_300_K_1e-6_per_K": 12.2, "mean_gruneisen_parameter_at_300_K": 1.32, "mean_frequency_by_third_of_the_modes_cm-1": {"lowest": 131, "middle": 239, "highest": 461}, "gruneisen_parameter_by_third_of_the_modes": {"lowest": 1.2, "middle": 1.5, "highest": 1.2}, "part_of_mean_expansion_by_third_of_the_modes_1e-6_per_K": {"lowest": 4.1, "middle": 4.7, "highest": 2.9}, "thermal_pressure_at_300_K_MPa_per_K": 3.5, "zero_point_swelling_percent_of_volume": 0.79, "volume_at_300_K_Å3_per_atom": 13.34, "density_at_300_K_g_per_cm3": 5.55, "static_bulk_modulus_GPa": 103, "bulk_modulus_at_0_K_GPa": 100, "bulk_modulus_at_300_K_GPa": 98, "heat_capacity_at_constant_pressure_at_300_K_J_per_K_mol_atoms": 21.4, "specific_heat_at_300_K_J_per_g_K": 0.48, "calculated_wavevectors": [{"at": "q = (1/4, 1/4, 1/4)", "modes_as_cm-1_and_gruneisen_parameter": [[87, 0.4], [94, 0.8], [114, 0.3], [118, 0.5], [134, 1.7], [140, 1.9], [152, 1.7], [153, 1.8], [156, 1.5], [161, 1.6], [188, 1.48], [209, 1.96], [218, 2.1], [225, 1.2], [228, 1.86], [244, 1.76], [258, 0.96], [267, 1.12], [270, 1.11], [287, 1.55], [296, 1.3], [353, 1.47], [390, 1.31], [410, 1.56], [452, 1.33], [480, 1.24], [533, 0.94], [547, 0.94], [569, 0.96], [579, 0.91]]}]}, "ground_state": {"method": "r²SCAN", "program": "dft", "energy_above_hull_meV_per_atom": 7, "magnetic_order": "antiferromagnetic"}, "notes_on_the_results": {"notes": ["The wavevectors were chosen by the learned potential PET-OMat, which gives 14.1 × 10⁻⁶/K for the mean coefficient at 300 K, on a structure that the potential relaxed and DFT didn't. To judge by it, this set may miss the mean coefficient by 0.7 × 10⁻⁶/K, and an axis by 2.4.", "By 1000 K its length along an axis has changed by over 1.7%, beyond which this first-order theory isn't trusted. At face value, and if the crystal stays solid, its mean coefficients in 10⁻⁶/K are 13.4 at 1000 K, 13.5 at 1300 K and an average of 12.9 from 300 to 1000 K, none of which is counted as a result.", "No mode at these wavevectors has a negative Grüneisen parameter.", "In DFT the crystal has no imaginary mode at the wavevectors that were calculated for these numbers, near the volume that zero-point motion gives it. It is stable throughout the zone in the learned potential PET-OMat, on a structure that the potential relaxed and DFT didn't.", "A separate calculation of its harmonic spectrum, by frozen waves, found no imaginary mode at its own wavevectors.", "The remaining notes are on the crystal's structure and ground state.", "Learned potentials relaxed some other structures of this formula and put them higher, and DFT didn't calculate them, so one may still be lower.", "Without a U, the gap in r²SCAN of a compound with moments on an open d shell can be several times too narrow."]}, "run_times": {"this_property": ["The learned potential PET-OMat, relaxation, and quasi-harmonic phonons in supercells (10-atom unit cell): 2.4 min on 4 vCPUs (AMD EPYC).", "r²SCAN single point, 124 runs (spin-polarised): from 11 s (20 atoms, 192 k-points) to 5.7 min (40 atoms, 120 k-points) on 16 vCPUs, summing to 4.8 h.", "Together these used 77 vCPU-hours."]}}